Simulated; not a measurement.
{"formula": "Hf3NiCu2Zn3", "space_group": "P-62m", "property": "plasma frequency and Fermi velocity", "method": {"name": "r²SCAN", "program": "The DFT code and BoltzTraP2 26.3.1", "known_error": "In our tests on 28 metals, its plasma frequencies missed the measured ones by 13% in the median and were mostly too high, most of all in the magnets Fe and FeSn, at 1.7 and 2.6 times the measured."}, "notes": ["BoltzTraP2 interpolated the bands from 336 irreducible k-points. The sums over the Fermi surface are at 300 K, without spin–orbit coupling. The plasma frequency is Drude's, unscreened. All electrons are taken to have one mean free path λ, which isn't calculated. Correlations that make electrons heavier are left out."], "caution": "The crystal's structure or ground state is in some doubt; see the notes after the results.", "values": {"plasma_frequency_eV": 3.59, "rms_fermi_velocity_1e5_m_per_s": 3.35, "resistivity_times_mean_free_path_1e-16_ohm_m2": 13.8, "lowest_plasma_frequency_eV": 2.34, "highest_plasma_frequency_eV": 5.26, "resistivity_times_mean_free_path_along_best_axis_1e-16_ohm_m2": 6.25, "resistivity_times_mean_free_path_along_worst_axis_1e-16_ohm_m2": 35.2}, "structure": {"cell": {"a": 6.733, "c": 3.542}, "sites": [["Hf", "3f", 0.4014, 0, 0], ["Ni", "1a", 0, 0, 0], ["Cu", "2d", "1/3", "2/3", 0.5], ["Zn", "3g", 0.7449, 0, 0.5]], "relaxed_in": "r²SCAN", "starting_structure": "a calculated one from the Open Quantum Materials Database"}, "ground_state": {"method": "r²SCAN", "program": "dft", "energy_above_hull_meV_per_atom": 42, "magnetic_order": "none"}, "notes_on_the_results": {"notes": ["The plasma frequency is 2.34 eV in the ab plane and 5.26 along c, with a root mean square of 3.59. On their own k-mesh, these sums have 0.68 states per eV and atom at the Fermi level.", "The resistivity times λ is 35.2 × 10⁻¹⁶ Ω m² in the ab plane and 6.25 along c, with a harmonic mean of 13.8.", "The remaining notes are on the crystal's structure and ground state.", "Started from a learned potential's guess instead, DFT relaxes the crystal into another form, with space group P-62m and 15.47 Å³ per atom, which is 6 meV per atom lower, and which the energy above the hull doesn't count."]}, "run_times": {"this_property": ["r²SCAN single point with band energies, 2 runs (9 atoms, 396 k-points): 23 s (bands at 56 k-points) and 35 s (bands at 140 k-points) on 4 vCPUs (AMD EPYC).", "r²SCAN single point with band energies, 3 runs (9 atoms, 396 k-points): from 21 s (bands at 336 k-points) to 38 s (bands at 320 k-points) on 16 vCPUs (AMD EPYC), summing to 84 s.", "BoltzTraP2, band interpolation and Boltzmann transport, 3 runs (9 atoms, 6 bands): from 5 s (140 irreducible k-points) to 6 s (56 irreducible k-points) on 4 vCPUs (Intel Xeon), summing to 16 s.", "Together these used 27 vCPU-minutes."]}}